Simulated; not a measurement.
{"material": "amorphous In₆₅Zn₁₈Ga₁₁Si₆ oxide", "nominal_atomic_percent": {"Ga": 4.51, "In": 26.64, "O": 59.02, "Si": 2.46, "Zn": 7.38}, "how_its_cells_were_made": "The learned potential PET-MAD-S 1.6 cooled 6 melts of about 100 atoms (starting temperature 3100 to 3600 K) at 68 to 78 K/ps, with its pressure corrected to DFT's, to 45% of their starting temperature, and then to 300 K in a few ps. VASP, in r²SCAN+rVV10 without spin, then relaxed each glass's atoms and volume at 0 K. Springs kept the hot anions from pairing. So fast a quench leaves more disorder than a real glass has, and the composition may really crystallise or unmix.", "cell": "Number 4 of 6. One cell's values scatter about the glass's.", "atoms_in_the_cell": {"Ga": 4, "In": 26, "O": 58, "Si": 3, "Zn": 7}, "structure": {"method": "A learned potential's quench, last relaxed in r²SCAN+rVV10 by our DFT code.", "cubic_cell_side_angstrom": 10.755, "positions_angstrom": {"Ga": [[4.9, 2.2, 7.64], [4.86, 9.79, 7.07], [9.37, 7.53, 9.0], [9.61, 2.43, 8.42]], "In": [[9.01, 5.04, 6.77], [2.07, 8.09, 7.13], [7.73, 10.56, 7.4], [1.38, 4.67, 8.5], [5.05, 9.45, 2.53], [0.65, 2.99, 5.37], [2.06, 9.54, 10.62], [1.94, 8.05, 3.65], [3.0, 1.59, 2.66], [6.53, 5.1, 9.04], [7.62, 0.66, 1.36], [9.91, 7.77, 5.38], [0.53, 2.27, 0.58], [0.57, 7.02, 0.67], [9.75, 10.43, 9.9], [6.19, 3.76, 2.04], [6.35, 8.29, 9.64], [10.6, 10.25, 2.79], [9.07, 4.85, 10.69], [3.32, 4.21, 5.89], [2.03, 1.12, 8.24], [9.95, 5.18, 3.03], [5.27, 6.42, 3.48], [2.59, 4.64, 2.19], [8.08, 8.11, 1.97], [5.65, 1.29, 4.56]], "O": [[9.38, 0.77, 4.14], [10.47, 4.05, 1.26], [3.66, 1.34, 9.68], [4.97, 2.35, 2.86], [5.02, 6.54, 9.65], [1.19, 7.3, 5.45], [6.67, 10.71, 3.11], [1.02, 9.81, 4.53], [5.04, 2.96, 5.89], [7.86, 6.64, 9.7], [4.54, 5.17, 1.95], [8.93, 9.52, 6.01], [5.97, 1.11, 0.2], [2.65, 7.52, 10.65], [2.79, 6.45, 8.17], [8.21, 9.22, 9.0], [1.18, 6.11, 2.58], [2.38, 3.4, 4.04], [6.83, 4.98, 3.59], [6.58, 8.05, 3.56], [0.92, 0.49, 10.25], [1.33, 4.69, 6.4], [9.27, 6.47, 1.46], [3.58, 8.94, 6.03], [9.92, 3.3, 3.95], [5.98, 8.31, 7.51], [6.24, 10.44, 5.85], [8.55, 3.99, 8.78], [3.84, 10.38, 0.89], [10.61, 8.48, 10.0], [9.3, 5.86, 4.85], [6.63, 1.44, 8.05], [8.89, 1.63, 10.35], [9.37, 8.62, 3.52], [3.02, 3.13, 7.82], [9.75, 6.93, 7.34], [2.79, 5.0, 10.23], [10.72, 5.85, 9.72], [4.47, 5.85, 5.36], [3.87, 0.13, 3.86], [9.78, 3.13, 6.69], [0.56, 2.83, 9.16], [8.04, 2.42, 2.38], [9.67, 0.64, 7.89], [1.25, 1.15, 6.21], [5.01, 9.91, 9.26], [3.83, 7.86, 2.96], [3.94, 0.67, 7.03], [7.49, 2.43, 4.95], [7.09, 4.12, 0.22], [2.6, 2.91, 1.02], [9.11, 10.02, 1.21], [0.97, 1.17, 2.32], [6.44, 8.83, 0.9], [2.0, 9.68, 8.45], [6.88, 5.34, 6.9], [1.14, 8.83, 1.75], [5.33, 3.44, 9.05]], "Si": [[8.69, 2.22, 3.88], [4.69, 0.29, 10.37], [3.39, 6.43, 9.71]], "Zn": [[10.38, 0.1, 5.85], [7.59, 9.55, 4.51], [6.54, 4.15, 5.32], [5.55, 6.83, 6.54], [7.04, 2.37, 9.73], [2.66, 10.64, 5.38], [3.68, 3.27, 10.09]]}}, "density": {"method": "The volume that VASP's r²SCAN+rVV10 gave after the learned potential's quench.", "known_error": "It was 4% from the measured density (root mean square) in 45 oxide glasses and dense films.", "g_per_cm3": 6.32}, "thermal_conductivity": {"method": "Calculated by the harmonic theory of Allen and Feldman, in r²SCAN+rVV10 without spin, by our plane-wave PAW DFT code. That relaxed the cell's atoms again at its volume, to 0.003 eV/Å, and found its force constants by perturbation theory, at 500 eV and Γ. They were interpolated to 4×4×4 wavevectors, with the long-ranged forces of the Born charges. A mode's diffusivity sums its couplings to the others by the heat flux, and we gave that sum's delta function a Gaussian's standard deviation of 1.1 meV, which is four spacings of the lower half of the modes. The modes have Bose–Einstein statistics, and the structure is frozen at every temperature. Anharmonicity, the long free paths of sound waves, any electrons' heat and a film's interfaces are left out.", "known_error": "It usually reads low, and it failed its check on films. For about 55 bulk oxide glasses at room temperature, it gave a median 0.8 of the measured value, and 0.65 to 1.1 for eight in ten. About a quarter of those were measured as diffusivities, which we multiplied by our own heat capacities. For 19 oxide and nitride films the median was 0.8 too, but that range was 0.5 to 1.6, and it predicted the changes between one laboratory's films no better than assuming none. In–Zn and In–Ga–Zn oxides read 0.45 to 0.75, and no oxide of Hf or Zr could be checked. Other temperatures are nearly unchecked, and the cold values can be much lower still, as Si₃N₄'s was at 100 K.", "at_300_k_w_per_m_k": 0.78, "along_x_y_and_z_at_300_k_w_per_m_k": [0.764, 0.813, 0.762], "by_temperature_w_per_m_k": {"100 K": 0.442, "150 K": 0.578, "200 K": 0.672, "250 K": 0.736, "300 K": 0.78, "400 K": 0.833, "500 K": 0.861, "600 K": 0.878}}, "dielectric_response": {"method": "Perturbation theory in r²SCAN+rVV10 by our DFT code, on a shifted 2×2×2 mesh, with the ions' part from the harmonic modes at Γ. One soft mode can dominate that part in a cell.", "known_error": "These weren't themselves checked against measurements. In 356 oxide cells both constants were a median 2% above those of a method in VASP, whose static constant erred by about 25% against measured oxides. That one was 1.6 to 1.8 times too high for five of nine films with much La or Zr, and only 0.4 to 0.6 of the four highest measured constants, those of Nb₂O₅, SrTa₂O₆, LaLuO₃ and a bismuth borate.", "electronic_dielectric_constant": 4.23, "static_dielectric_constant": 15.8, "mean_born_charges_e": {"Ga": 3.04, "In": 3.25, "O": -2.1, "Si": 3.3, "Zn": 2.17}}, "run_times": ["r²SCAN+rVV10 relaxation, perturbation theory with a field and Allen–Feldman sums in our DFT code (98 atoms): 775 s on 16 vCPUs (AMD EPYC)."]}